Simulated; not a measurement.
{"formula": "Cs2CaCdBr6", "space_group": "P-3m1", "property": "relaxed structure and formation energy", "method": {"name": "r²SCAN+rVV10", "program": "dft"}, "notes": ["A learned potential took the relaxation's first steps, and DFT finished it. No distortion of lower symmetry was looked for, except any that an order of spins or orbitals brings, so the crystal may be unstable against one.", "The hull is built from a list of measured and predicted phases of these elements, in the same method. Most of those were relaxed by a learned potential and then loosely by DFT, which in a few left the potential's cell as it was.", "The formation energy is relative to bcc Cs, fcc Ca, hcp Cd and solid Br₂.", "Our list of phases has no other structure of this formula, so none was compared.", "The gap of a halide in r²SCAN+rVV10 is typically 25 to 35% too narrow, by our tests."], "values": {"formation_energy_eV_per_atom": -1.868, "energy_above_hull_meV_per_atom": 9, "cohesive_energy_eV_per_atom": 3.27, "band_gap_eV": 3.8, "gap_is_direct": false, "least_direct_gap_eV": 3.83, "density_g_per_cm3": 4.29, "volume_Å3_per_atom": 34.73, "magnetic_order": "none", "dimensions_of_bonding": 3, "is_polar": false, "nearest_neighbours_Å": {"Cd–Br": 2.78, "Ca–Br": 2.85, "Cs–Br": 3.84}, "neighbours": {"Cs": "12 Br (6 at 3.84, 3 at 3.91 and 3 at 4.16 Å) [CsBr₁₂ anticuboctahedron]", "Ca": "6 Br at 2.85 Å [CaBr₆ octahedron, angles 86 to 94°]", "Cd": "6 Br at 2.78 Å [CdBr₆ octahedron]", "Br": "1 Cd at 2.78 Å, 1 Ca at 2.85 Å and 4 Cs (2 at 3.84, 1 at 3.91 and 1 at 4.16 Å)"}, "shortest_distances_of_other_pairs_Å": {"Ca–Cd": 3.39}, "lowest_mixture_of_other_formulas": [{"formula": "CsCdBr3", "space_group": "P6_3/mmc", "share_of_atoms": 0.5, "formation_energy_eV_per_atom": -1.498, "structure_is_from": "the Materials Project"}, {"formula": "CsCaBr3", "space_group": "I4/mcm", "share_of_atoms": 0.5, "formation_energy_eV_per_atom": -2.256, "structure_is_by_analogy": true}], "energy_above_that_mixture_meV_per_atom": 9}, "structure": {"cell": {"a": 7.689, "c": 6.783}, "sites": [["Cs", "2d", "1/3", "2/3", 0.2634], ["Ca", "1a", 0, 0, 0], ["Cd", "1b", 0, 0, 0.5], ["Br", "6i", 0.169, 0.831, 0.7413]], "relaxed_in": "r²SCAN+rVV10", "before_relaxation": {"source": "a calculated one from the Alexandria database", "space_group": "P-3m1", "cell": {"a": 7.933, "c": 7.035}, "sites": [["Cs", "2d", "1/3", "2/3", 0.2816], ["Ca", "1a", 0, 0, 0], ["Cd", "1b", 0, 0, 0.5], ["Br", "6i", 0.1642, 0.8358, 0.7414]]}}, "notes_on_the_results": {"notes": ["Through its 6 Br, Ca shares faces with 2 Cd. Through its 6 Br, Cd shares faces with 2 Ca. That count leaves out Cs.", "No moments survive from a start with parallel spins.", "The band gap is indirect, from A to Γ. The least direct gap lies at Γ."], "on_the_method": {"known_error": "On compounds with a large volume per atom in our tests, it missed measured formation enthalpies by 0.06 eV per atom and volumes by 1.7% on average. Its competing phases and elements may have used any of our builds. Put on one zero, their energies agreed within 0.13 meV per atom in nine of ten, but about one magnetic run in fifty ended in another state."}}, "run_times": {"relaxation_and_ground_state": ["The learned potential PET-MAD, first guess at the structure, which DFT may not use (10 atoms): 11 s on 4 vCPUs (AMD EPYC).", "r²SCAN+rVV10 single point, 2 runs (10 atoms): 14 s (36 k-points, spin-polarised) and 18 s (150 k-points) on 4 vCPUs (Intel Xeon).", "r²SCAN+rVV10 relaxation (10 atoms, 36 k-points, 6 steps): 20 s on 4 vCPUs (Intel Xeon).", "r²SCAN+rVV10 single point with band energies, 2 runs (10 atoms, 36 k-points): 10 s (bands at 39 k-points) and 13 s (bands at 13 k-points) on 4 vCPUs.", "Together these used 5.7 vCPU-minutes."]}}